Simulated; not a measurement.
{"formula": "Mg2Rh3Zn", "space_group": "Cmmm", "property": "relaxed structure and formation energy", "method": {"name": "r²SCAN", "program": "dft", "known_error": "On alloys and other crystals with few anions or none in our tests, it missed measured formation enthalpies by 0.05 eV per atom and volumes by 1.5% on average. Its competing phases and elements may have used any of our builds. Put on one zero, their energies agreed within 0.13 meV per atom in nine of ten, but about one magnetic run in fifty ended in another state."}, "notes": ["A learned potential took the relaxation's first steps, and DFT finished it. No distortion of lower symmetry was looked for, except any that an order of spins or orbitals brings, so the crystal may be unstable against one.", "The hull is built from a list of measured and predicted phases of these elements, in the same method. Most of those were relaxed by a learned potential and then loosely by DFT, which in a few left the potential's cell as it was.", "In our tests the cohesive energies of 22 transition metals missed by 0.4 eV per atom on average, and a compound carries its elements' errors in proportion.", "The states at the Fermi level are averaged over about 0.1 eV.", "A label such as Rh1 counts that element's sites, in the structure's order.", "The formation energy is relative to hcp Mg, fcc Rh and hcp Zn.", "Our list of phases has no other structure of this formula, so none was compared."], "structure": {"cell": {"a": 4.298, "b": 12.919, "c": 3.07}, "sites": [["Mg", "4i", 0, 0.3325, 0], ["Rh", "2c", 0.5, 0, 0.5], ["Rh", "4j", 0, 0.1615, 0.5], ["Zn", "2a", 0, 0, 0]], "relaxed_in": "r²SCAN", "before_relaxation": {"source": "a calculated one from the Alexandria database", "space_group": "Cmmm", "cell": {"a": 4.338, "b": 13.052, "c": 3.108}, "sites": [["Mg", "4i", 0, 0.3324, 0], ["Rh", "2c", 0.5, 0, 0.5], ["Rh", "4j", 0, 0.1618, 0.5], ["Zn", "2a", 0, 0, 0]]}}, "values": {"formation_energy_eV_per_atom": -0.461, "energy_above_hull_meV_per_atom": 0, "cohesive_energy_eV_per_atom": 4.0, "band_gap_eV": 0.0, "states_at_fermi_level_per_eV_per_atom": 0.48, "unenhanced_sommerfeld_coefficient_mJ_per_K2_per_mol_of_atoms": 1.13, "density_g_per_cm3": 8.24, "volume_Å3_per_atom": 14.21, "magnetic_order": "none", "dimensions_of_bonding": 3, "is_polar": false, "nearest_neighbours_Å": {"Rh–Zn": 2.59, "Mg–Rh": 2.64}, "neighbours": {"Mg": "8 Rh (4 at 2.64, 2 at 2.65 and 2 at 2.69 Å), 4 Mg (2 at 3.03 and 2 at 3.07 Å) and 2 Zn at 3.05 Å", "Rh1": "4 Zn at 2.64 Å, 4 Mg at 2.65 Å and 6 Rh (4 at 2.99 and 2 at 3.07 Å)", "Rh2": "2 Zn at 2.59 Å, 6 Mg (4 at 2.64 and 2 at 2.69 Å) and 6 Rh (2 at 2.99, 2 at 3.07 and 2 at 3.14 Å)", "Zn": "8 Rh (4 at 2.59 and 4 at 2.64 Å) and 4 Mg at 3.05 Å"}, "shortest_distances_of_other_pairs_Å": {"Zn–Zn": 3.07}, "lowest_mixture_of_other_formulas": [{"formula": "Mg5Rh6Zn", "space_group": "Immm", "share_of_atoms": 0.5, "formation_energy_eV_per_atom": -0.464, "structure_is_from": "Alexandria"}, {"formula": "MgRh2Zn", "space_group": "P4/mmm", "share_of_atoms": 0.5, "formation_energy_eV_per_atom": -0.457, "structure_is_from": "OQMD"}], "energy_above_that_mixture_meV_per_atom": 0}, "notes_on_the_results": {"notes": ["The relaxed crystal is itself among the listed phases, one from Alexandria.", "No lower state came from starting with parallel or opposed spins."]}, "run_times": {"relaxation_and_ground_state": ["The learned potential PET-MAD, first guess at the structure, which DFT may not use (6 atoms): 15 s on 4 vCPUs (AMD EPYC).", "r²SCAN single point, 11 runs: from 9 s (6 atoms, 120 k-points, spin-polarised) to 19 s (12 atoms, 192 k-points, spin-polarised, light settings) on 4 vCPUs (AMD EPYC), summing to 2.6 min.", "r²SCAN relaxation (6 atoms, 432 k-points, 5 steps): 17 s on 4 vCPUs (AMD EPYC).", "r²SCAN relaxation (6 atoms, 1,080 k-points, 4 steps): 9 s on 16 vCPUs (AMD EPYC).", "r²SCAN single point with band energies (6 atoms, 486 k-points, bands at 406 k-points): 9 s on 16 vCPUs (AMD EPYC).", "Together these used 17 vCPU-minutes."]}}